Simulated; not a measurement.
{"formula": "Ca2AgSi", "space_group": "Fm-3m", "property": "plasma frequency and Fermi velocity", "method": {"name": "r²SCAN", "program": "The DFT code and BoltzTraP2 26.3.1", "known_error": "In our tests on 28 metals, its plasma frequencies missed the measured ones by 13% in the median and were mostly too high, most of all in the magnets Fe and FeSn, at 1.7 and 2.6 times the measured."}, "notes": ["BoltzTraP2 interpolated the bands from 195 irreducible k-points. The sums over the Fermi surface are at 300 K, without spin–orbit coupling. The plasma frequency is Drude's, unscreened. All electrons are taken to have one mean free path λ, which isn't calculated. Correlations that make electrons heavier are left out."], "values": {"plasma_frequency_eV": 4.09, "rms_fermi_velocity_1e5_m_per_s": 5.19, "resistivity_times_mean_free_path_1e-16_ohm_m2": 18.3}, "structure": {"cell": {"a": 7.233}, "sites": [["Ca", "8c", 0.25, 0.25, 0.25], ["Ag", "4a", 0, 0, 0], ["Si", "4b", 0.5, 0.5, 0.5]], "relaxed_in": "r²SCAN", "starting_structure": "a calculated one from the Alexandria database"}, "ground_state": {"method": "r²SCAN", "program": "dft", "energy_above_hull_meV_per_atom": 77, "magnetic_order": "none"}, "notes_on_the_results": {"notes": ["On their own k-mesh, these sums have 0.56 states per eV and atom at the Fermi level."]}, "run_times": {"this_property": ["r²SCAN single point with band energies, 5 runs (4 atoms, 8×8×8 k-mesh): from 8 s (bands at 35 k-points) to 16 s (bands at 320 k-points) on 4 vCPUs (Intel Xeon), summing to 61 s.", "BoltzTraP2, band interpolation and Boltzmann transport, 3 runs (4 atoms): from 5 s (1 band, 35 irreducible k-points) to 11 s (3 bands, 195 irreducible k-points) on 4 vCPUs (AMD EPYC), summing to 24 s.", "Together these used 5.7 vCPU-minutes."]}}